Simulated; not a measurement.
{"formula": "Ba3Si2B6O16", "space_group": "P-1", "property": "point defect", "of": {"defect": "B on Si's site"}, "method": {"name": "r²SCAN supercell at one k-point, searched from several starting structures in PBEsol, corrected for its size, and set against HSE06's band edges", "program": "VASP 6.6.1, with our DFT code for the band edges and the permittivity, and pydefect 0.10.1 for the correction"}, "notes": ["Charges from +1 to −1 were calculated, in a supercell of 108 atoms whose images lie 10.6 Å apart. There, at one mean-value k-point, away from Γ, VASP relaxed ten defect structures with PBEsol, and then, with r²SCAN, the best at each charge that the defect held. A relaxation stops, often at its first step in the second functional, once it is predicted to gain under 4 meV more in the first or 8 meV in the second, and that gain is counted. One that runs out of steps may have up to 50 meV left. The size correction (after Kumagai and Oba) uses a static permittivity of 7.6 to 8.7 by axis.", "This B has no valence electron left to give once the defect's charge is −1, so at +1 the further holes are on the host's atoms. Only the nearest neighbours are listed, so longer bonds may be left out.", "The remaining notes are on the crystal's structure and ground state.", "The gap in r²SCAN is typically 20 to 30% too narrow, by our tests."], "caution": "Some of these results are doubtful; see the notes after them.", "structure": {"cell": {"a": 5.032, "b": 7.572, "c": 8.547, "alpha": 77.17, "beta": 77.73, "gamma": 87.36}, "sites": [["Ba", "1a", 0, 0, 0], ["Ba", "2i", 0.1211, 0.5798, 0.7341], ["Si", "2i", 0.2589, 0.1738, 0.5595], ["B", "2i", 0.3167, 0.7597, 0.296], ["B", "2i", 0.469, 0.3047, 0.9755], ["B", "2i", 0.4787, 0.0916, 0.253], ["O", "2i", 0.0287, 0.7267, 0.3888], ["O", "2i", 0.2003, 0.3242, 0.9943], ["O", "2i", 0.2786, 0.972, 0.6724], ["O", "2i", 0.2847, 0.1783, 0.3665], ["O", "2i", 0.3551, 0.6391, 0.1784], ["O", "2i", 0.3655, 0.9451, 0.2048], ["O", "2i", 0.4041, 0.7715, 0.8954], ["O", "2i", 0.4987, 0.7057, 0.4147]], "relaxed_in": "r²SCAN", "starting_structure": "a measured one from the Crystallography Open Database"}, "values": {"stable_charges": null, "transition_levels": null, "formation_energy_with_fermi_level_at_valence_band_top_eV": null, "formation_energy_with_fermi_level_in_mid_gap_eV": null}, "ground_state": {"method": "r²SCAN", "program": "our DFT code", "energy_above_hull_meV_per_atom": 0, "magnetic_order": "none"}, "notes_on_the_results": {"notes": ["The band edges are HSE06's, by our DFT code, 7.4 eV apart. Aligned by the mean electrostatic potential, HSE06's valence-band top lies 0.88 eV below r²SCAN's, and its conduction-band bottom 0.29 eV above r²SCAN's, whose gap is 6.21 eV with the supercell's settings. Unless it is said below, a deep level stays put while those edges move, so its depth changes by that edge's shift.", "The defect's levels aren't settled, since at a charge of +1 a run didn't finish or didn't settle.", "The study goes on without counting those runs of the defect, so none of the numbers below is settled. As the Fermi level rises through the gap, the defect's charge goes from +1 to 0, then −1. (+1/0) isn't settled: it comes out 0.52 eV above the valence-band top and 6.85 eV below the conduction-band bottom, but would move towards the trapped hole's level by as much as that one is too deep. The crossing (+1/−1) doesn't depend on that, and lies 1.16 eV above the valence-band top. (0/−1) lies 1.80 eV above the valence-band top and 5.57 eV below the conduction-band bottom: its hole traps itself on a single O (one with 2 B and 2 Ba neighbours). That comes from the closed shell's own orbital, counted from the band edge, which avoids the self-interaction that spreads such a carrier. This level moves with that edge, so HSE06's shift is no part of its depth. A missing state could only deepen the acceptor level.", "At a charge of −1, it has 4 O at 1.48 to 1.52 Å, where Si had 4 O at 1.63 Å. At a charge of +1, it has 3 O at 1.35 to 1.43 Å, where Si had 4 O at 1.63 Å (of which 1 O is now 2.12 Å away), and lies 0.4 Å off the site, and one O atom has moved 1.3 Å off its site, and two O have formed a bond of 1.50 Å. At a charge of 0 the defect has the trapped hole. 68% of its orbital is on one O, with 20% in all on two more O nearby. The first O's 2 bonds to B, of 1.43 to 1.49 Å, lengthen by 0.09 Å, and its 2 bonds to Ba, of 2.75 to 3.28 Å, lengthen by between 0.08 and 0.20 Å.", "Formation energy, not settled: −0.70 eV with the Fermi level in mid-gap (0.66 eV at the valence-band top and −4.39 eV at the conduction-band bottom), under the conditions of growth that favour the defect most, with chemical potentials, counted from the elements at 0 K, of −5.03 eV for B and −7.38 eV for Si, in equilibrium with O₂ gas at 1000 K and 1 bar, solid BaB₄O₇ from the Materials Project and solid BaB₂O₄ from our own calculations. Under the conditions that favour it least, it costs 2.12 eV more. Where the energy is below zero, the defect would form until it had moved the Fermi level.", "At a charge of 0 the defect can capture an electron from the conduction-band bottom, which frees 5.57 eV. Its luminescence isn't settled, since its levels aren't, so these numbers are only for information. The atoms then move, by 3.1 amu^½ Å in mass-weighted distance, and give 1.41 eV to phonons, so the emission peaks at 4.17 eV. Of that relaxation, 0.41 eV is the correction for the cell's size, mostly for the ions' polarisation beyond it. The motion and its forces are only those within the cell. By the forces that set off that motion, the phonons' mean energy is 105 meV, and so the Huang–Rhys factor is 13. That makes the band 0.90 eV wide at half its height in the cold, and 0.92 eV at 300 K. The two states' parabolas cross 3.1 eV up, which is the classical barrier to capture without light. Any error in HSE06's gap passes into these energies.", "At a charge of +1 at least one starting structure didn't settle, or rearranged the whole cell, and is left out."], "on_the_method": {"known_error": "This sort of defect wasn't checked systematically, but donors' levels deeper than 0.1 eV were 0.4 eV from measured ones on average, and anion vacancies' 0.6 eV; formation energies were 0.5 eV off for Schottky and Frenkel pairs, nearly all in halides, and a like calculation of neutral oxygen vacancies was 0.8 eV off."}}, "run_times": {"this_property": ["Our DFT code, r²SCAN single point (27 atoms, 36 k-points): 5 s on 16 vCPUs (AMD EPYC).", "Our DFT code, HSE06 single point with band energies (27 atoms, 24 k-points, bands at 3 k-points): 3.8 min on 16 vCPUs (Intel Xeon).", "Our DFT code, r²SCAN single point with band energies (27 atoms, 72 k-points, bands at 4 k-points): 12 s on 16 vCPUs (Intel Xeon).", "Our DFT code, r²SCAN DFPT Γ-point phonons, permittivity and Born charges with their ground state (27 atoms, 36 k-points, further k-points of its own for the field's response): 5 s on one H100 GPU.", "pydefect, finite-size charge corrections, 17 runs: 2 to 7 s each on 4 vCPUs, summing to 50 s.", "Its runs, timed or not, include those on the perfect crystal, and any on an element, but not those behind its hull of competing phases."]}}